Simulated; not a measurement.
{"formula": "Cs2AgCdCl5", "space_group": "Cmc2_1", "property": "Bader charges", "method": {"name": "r²SCAN+rVV10, with Bader's analysis of the density", "program": "our DFT code", "known_error": "In our tests on over 100 crystals, our DFT code's and VASP's mean charges of an element differed by 0.01 e in the median, and by about 0.3 e at most, in perchlorates, where our DFT code's match a calculation with all the electrons."}, "notes": ["Sites are numbered by element in the order of the structure's list, and are given only where an element's atoms differ by 0.05 e or more.", "A Bader charge is not an oxidation state: in a salt it's usually smaller, and in an alloy it also counts how the atoms share the space.", "Our own script averages the atoms' charges, and gives any maximum of the density on a bond between two like atoms of a non-metal or metalloid to those atoms.", "The remaining notes are on the crystal's structure and ground state.", "r²SCAN+rVV10 puts Cu's and Ag's filled d levels too high, so such a compound's gap is typically 1 to 2 eV too narrow, and can close."], "structure": {"cell": {"a": 4.166, "b": 19.538, "c": 13.625}, "sites": [["Cs", "4a", 0, 0.1136, 0], ["Cs", "4a", 0, 0.1359, 0.3847], ["Ag", "4a", 0, 0.4492, 0.2452], ["Cd", "4a", 0, 0.2076, 0.6755], ["Cl", "4a", 0, 0.0747, 0.6406], ["Cl", "4a", 0, 0.2854, 0.0503], ["Cl", "4a", 0, 0.3093, 0.3063], ["Cl", "4a", 0, 0.337, 0.69], ["Cl", "4a", 0, 0.5038, 0.407]], "relaxed_in": "r²SCAN+rVV10", "starting_structure": "a calculated one from the Alexandria database"}, "values": {"mean_charges_e": {"Cs": 0.86, "Ag": 0.55, "Cd": 1.22, "Cl": -0.7}, "charges_of_unlike_sites_e": {"Cl1": -0.62, "Cl2": -0.71, "Cl3": -0.7, "Cl4": -0.73, "Cl5": -0.72}, "mean_basin_volumes_Å3": {"Cs": 36.4, "Ag": 24.9, "Cd": 16.6, "Cl": 31.9}}, "ground_state": {"method": "r²SCAN+rVV10", "program": "our DFT code", "energy_above_hull_meV_per_atom": 48, "magnetic_order": "none"}, "run_times": {"this_property": ["Our DFT code, r²SCAN+rVV10 single point with Bader charges (18 atoms, 80 k-points): 35 s on 16 vCPUs (Intel Xeon)."]}}